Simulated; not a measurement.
{"formula": "Y2W2O9", "space_group": "P-1", "property": "effective masses", "method": {"name": "r²SCAN without spin–orbit coupling or phonons, as the bare bands' conductivity masses, averaged over each edge's carriers at 300 K", "program": "The DFT code and BoltzTraP2 26.3.1"}, "notes": ["A carrier's mass is the harmonic mean over directions.", "The distance to the next band is the least at one k-point, among the states within 0.1 eV of the edge.", "Spin–orbit coupling on its heavy atoms can change the masses markedly.", "Values are capped at 50 mₑ. A heavier mass is only rough, and the interpolation's noise can make it far too light.", "Coordinates of k are in the reciprocal axes of the conventional cell.", "The remaining notes are on the crystal's structure and ground state.", "In a wide-gap oxide of Ti, V, Nb, Ta, Mo or W, the gap in r²SCAN is typically 0 to 15% below the measured edge of absorption, by our tests."], "caution": "Some of these results are doubtful; see the notes after them.", "values": {"electron_mass_mₑ": 5.0, "electron_masses_by_direction_mₑ": {"at 24° from the normal to the ac plane": 2.8, "at 17° from c": 5.4, "at 16° from [110]": 22}, "electron_density_of_states_mass_mₑ": 5.8, "effective_density_of_conduction_states_at_300_K_per_cm3": 3.5e+20, "conduction_bottom_at": "zone-boundary point k = (0, 0, 0.5)", "distance_to_the_next_conduction_band_eV": 0.27, "hole_mass_mₑ": 6.6, "hole_masses_by_direction_mₑ": {"at 16° from b": 2.8, "at 17° from the normal to the bc plane": 13, "at 6° from the normal to the ab plane": "over 50"}, "hole_density_of_states_mass_mₑ": 9.4, "effective_density_of_valence_states_at_300_K_per_cm3": 7.2e+20, "valence_top_at": "zone-boundary point k = (0, 0, 0.5)", "distance_to_the_next_valence_band_eV": 0.13}, "structure": {"cell": {"a": 6.655, "b": 7.011, "c": 7.319, "alpha": 71.07, "beta": 84.46, "gamma": 82.77}, "sites": [["Y", "2i", 0.115, 0.2855, 0.3795], ["Y", "2i", 0.3508, 0.7381, 0.8445], ["W", "2i", 0.227, 0.2655, 0.9451], ["W", "2i", 0.3416, 0.7933, 0.3661], ["O", "2i", 0.0047, 0.7573, 0.9058], ["O", "2i", 0.1342, 0.6451, 0.3753], ["O", "2i", 0.1736, 0.4913, 0.7473], ["O", "2i", 0.1847, 0.9096, 0.5441], ["O", "2i", 0.2349, 0.0583, 0.8519], ["O", "2i", 0.3172, 0.4303, 0.0895], ["O", "2i", 0.3516, 0.0687, 0.2201], ["O", "2i", 0.4585, 0.303, 0.4685], ["O", "2i", 0.4645, 0.741, 0.1412]], "relaxed_in": "r²SCAN", "starting_structure": "a calculated one from the Materials Project"}, "ground_state": {"method": "r²SCAN", "program": "dft", "energy_above_hull_meV_per_atom": 42, "magnetic_order": "none"}, "notes_on_the_results": {"notes": ["Holes, whose edge lies at the zone-boundary point k = (0, 0, 0.5): 2.78 mₑ at 16° from b, 13.3 at 17° from the normal to the bc plane and 50 at 6° from the normal to the ab plane, with a harmonic mean of 6.59. Their density-of-states mass, with all bands and valleys, is 9.37 mₑ. At the edge's own wavevector, the next band lies 0.21 eV lower. Among the states within 0.1 eV of the edge, that vertical distance falls to about 0.13 eV.", "The remaining notes are on the crystal's structure and ground state.", "Learned potentials relaxed some other structures of this formula and put them higher, and DFT didn't calculate them, so one may still be lower."], "on_the_method": {"known_error": "We have no test on bands as narrow as its electrons' and holes', whose masses depend strongly on the functional, and whose real carriers often hop as small polarons."}}, "run_times": {"this_property": ["r²SCAN single point with band energies, 6 runs (26 atoms, 36 k-points): from 7 s (bands at 1 k-point) to 38 s (bands at 320 k-points) on 16 vCPUs (AMD EPYC), summing to 2.2 min.", "BoltzTraP2, band interpolation and Boltzmann transport (26 atoms, 8 bands, 448 irreducible k-points): 8 s on 4 vCPUs (AMD EPYC).", "Together these used 37 vCPU-minutes."]}}